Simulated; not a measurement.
{"fragment": "CH2CN", "formula": "C2H2N", "face": "W(110)", "about": "Part of a network of reactions for the thermal atomic layer deposition of W on itself. The slab was cut from the crystal at rev-vdW-DF2's lattice (a = 3.172 Å), and is 6.7 Å thick, with its lowest 50% of atoms held. In rev-vdW-DF2's tests of this slab with Cl, CO and an adatom, a finer k-mesh than the energies' moved an energy of adsorption by up to 0.04 eV (2.1%), a wider cell (where the site was the same) by 0.010 eV (0.5%), and more held layers by 0.02 eV (0.8%), where the percentages are of those energies' mean size.", "method": "Plane-wave PAW DFT. rev-vdW-DF2 made the structures and vibrations, from starts that learned potentials proposed, and r²SCAN+rVV10, optB88-vdW and RPBE are single points on those structures. optB88-vdW is close kin to rev-vdW-DF2, so their agreement shows little, and RPBE has no dispersion, so it binds large fragments too weakly. A star marks what is adsorbed. Each fragment is alone in its cell on a clean face, where a film that grows is crowded and rough. Energies are electronic, with no zero-point energy unless they say so. The slab is W64, with its lowest 32 atoms held, in a cell of 1.14 nm² by 22.5 Å, with a dipole correction. Its k-mesh is 3×3 for structures and 3×3 for energies, which are extrapolated from a Gaussian smearing of 0.2 eV. Each energy had a search for lower electronic states. rev-vdW-DF2's also tested for a magnet, and the other methods have spin only where it found one. Free molecules and solids were relaxed in rev-vdW-DF2 too, in cells and meshes of their own, and each method has one cutoff for them and the slab. Atoms count as bonded within 1.22 times the sum of their covalent radii plus 0.1 Å, and hollows of different stacking aren't told apart. Wavenumbers are with the slab held still, so by the reduced mass the stretch of a bond to one of its atoms is too low, by up to about half where that atom is much the lighter.", "search": "The learned potential PET-MAD relaxed 112 starts, which were made by docking it at random sites. It then tried 64 changes to the lowest. Another learned potential relaxed 144 more starts. DFT relaxed 5 of the proposed structures.", "known_errors": ["Against 9 binding energies of H, O and small molecules on Ru, Rh and Ir, derived from measurements, the mean absolute error was 0.33 eV (29% of the mean size) in rev-vdW-DF2, 0.49 (43%) in r²SCAN+rVV10, 0.33 (29%) in optB88-vdW and 0.29 (25%) in RPBE. In rev-vdW-DF2, all of them were too strong. RPBE's error is mostly that of NH₃ and two alkanes, which it binds too weakly or not at all. In rev-vdW-DF2, 7 differences between them of over 0.2 eV (0.61 on average) were 25% off, and 100% had the right sign. So rev-vdW-DF2 missed our pass mark (0.2 eV and 25%, with differences under 50% off and 85% right in sign). Trends between faces are barely tested. No measured case had a halogen, a precursor or a large ligand, or was on Mo or a compound.", "A random 75 early fragments were searched again, about three times as hard and from another seed. In rev-vdW-DF2 that found a state over 0.1 eV lower (3% of a mean formation energy) in 6 of them, by at most 0.8 eV. The larger ones among them had had about 50 to 65 starts on PET-MAD, where later ones have 112."], "formation_energy_eV": {"reaction": "2 CH4(g) + NH3(g) → CH2CN* + 4.5 H2(g)", "rev-vdW-DF2": 0.97, "r²SCAN+rVV10": 1.07, "optB88-vdW": 1.05, "RPBE": 2.0, "range": "1.03 eV, 81% of their mean size (0.10 eV without RPBE)", "signs": "agree"}, "in_rev-vdW-DF2": {"bonded": "C to 1 W; C to 3 W; N to 3 W", "bonds_to_the_slab_Å": {"C1–W(s)": [2.3], "C4–W(s)": [2.15, 2.29, 2.29], "N5–W(s)": [2.02, 2.25, 2.25]}, "own_bonds_Å": {"C1–H2": 1.09, "C1–H3": 1.09, "C1–C4": 1.44, "C4–N5": 1.37}, "bader_charge_e": -1.51, "bader_charges_e": {"C1": -0.18, "H2": 0.04, "H3": 0.04, "C4": -0.17, "N5": -1.23}, "work_function_eV": {"clean": 5.02, "with_it": 4.89}, "d_band_centre_of_the_bonded_atoms_when_clean_eV": 0.0, "largest_move_of_a_slab_atom_Å": 0.13, "wavenumbers_cm-1": "145 177 289 317 355 408 603 639 826 870 981 1341 1388 2992 3070", "poses_and_their_eV_above_it_on_the_structures_mesh": [["C to 1 W; C to 2 W; N to 3 W", 0.0], ["C to 1 W; C to 3 W; N to 3 W", 0.0], ["C to 1 W; C to 2 W; N to 3 W", 0.39], ["C to 2 W (×2); N to 3 W", 0.39]], "structure_Å": "C1 0.00 0.00 2.35; H2 0.72 0.62 2.89; H3 -0.35 -0.88 2.90; C4 -0.93 0.66 1.47; N5 -2.05 1.45 1.37; W(s) 0.43 -0.30 0.11; W(s) -2.39 -0.31 0.00; W(s) -0.50 2.36 0.00; W(s) -3.31 2.34 0.07"}, "run_times": ["a search for a fragment's poses with the learned potential PET-MAD (69 atoms): 329 s on 16 vCPUs (Intel Xeon).", "relaxations with a learned potential, and not DFT (69 atoms): 14 s on one shared H100.", "rev-vdW-DF2 relaxation of a slab, 6 runs (64 to 69 atoms): 78 to 472 s each on 16 vCPUs (AMD EPYC, Intel Xeon).", "rev-vdW-DF2 single point on a slab, with a search for lower electronic states, 4 runs (64 to 69 atoms): 35 to 881 s each on 16 vCPUs (AMD EPYC, Intel Xeon).", "r²SCAN+rVV10 single point on a slab, with a search for lower electronic states, 2 runs (64 to 69 atoms): 128 to 196 s each on 16 vCPUs (AMD EPYC, Intel Xeon).", "optB88-vdW single point on a slab, with a search for lower electronic states, 2 runs (64 to 69 atoms): 75 to 77 s each on 16 vCPUs (AMD EPYC, Intel Xeon).", "RPBE single point on a slab, with a search for lower electronic states, 2 runs (64 to 69 atoms): 36 to 89 s each on 16 vCPUs (AMD EPYC, Intel Xeon).", "rev-vdW-DF2 force constants of an adsorbate by finite differences in the DFT code (69 atoms): 721 s on 16 vCPUs (AMD EPYC)."]}